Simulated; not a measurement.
{"title": "A matched pair for the selective deposition of HfO₂: Hf(NEtMe)₄, with aniline as the inhibitor, on W(110) and on Si₃N₄", "precursor": "Hf(NEtMe)₄ [tetrakis(ethylmethylamido)hafnium]", "inhibitor": "aniline", "co-reactant": "H₂O [water]", "series": ["Selective deposition: each precursor, after aniline, on two surfaces. The first is bare W(110), and the second is amorphous Si₃N₄ with 4.3 NH₂ and 4.3 NH per nm²", "Selective deposition: Hf(NEtMe)₄ [tetrakis(ethylmethylamido)hafnium], after each inhibitor, on two surfaces. The first is bare W(110), and the second is amorphous Si₃N₄ with 4.3 NH₂ and 4.3 NH per nm²"], "method": "Plane-wave PAW DFT, on periodic slabs. Learned potentials quenched any glass and proposed the poses and paths, and r²SCAN+rVV10 refined the lowest, so it gives the structures, bond lengths and charges. The other functionals' energies are single points on those structures, with hybrids only where the slab has a gap. A lower pose or path may exist, and only a few sorts of first reaction were searched. On a layer those were up to three sorts at what is left of the surface, and one attack on the inhibitor.", "known_errors": "Such calculations failed our test of whether they predict a measured selectivity. A kinetic rule, which we fixed beforehand, turned their energies into a call of growth on one surface, on the other, or with no selectivity. It was right for 22 of 50 published cases (44%), where always saying “no selectivity” is right for 25. Of the 25 selective cases it got 6 and had 3 backwards, and it called 9 of the other 25 selective. Where all the functionals agreed it was right for 19 of 38. On 24 further cases it got 11, as does that same guess. This tests the slabs, the energies and that rule together, and says nothing of any one energy's accuracy. The simpler comparisons of rates that are given here weren't tested themselves, and neither they nor the methods' agreement should be read as a forecast of whether or where a film grows. Each surface is one small, ideal patch, which is taken to stay as it is. A rate is that of the most reactive site that was found, however scarce, so a face with few such sites can seem as reactive as one with many. Steps, grain boundaries, dirt, later reactions, the precursor's decomposition in the gas and the growth of nuclei are left out, so a ratio of first steps' rates isn't a film's selectivity. This method's transition states missed our check against measurements: r²SCAN+rVV10 put 18 of 19, mostly of small molecules on silicon and metals, lower against the gas than experiments do, and was off by 0.38 eV on average (76% of their mean size, or 3.7 decades in a rate at 250 °C), and rev-vdW-DF2 by 0.30 eV (59%). A second check judged r²SCAN+rVV10's mean errors by pass marks that we fixed beforehand. Its measurements are mostly of small molecules, and its desorptions mostly of weakly bound ones, near 200 K. The 55 free-energy barriers to desorption from metals were 22% off, mostly too high, which passes, but is no better than guessing one value for all (rev-vdW-DF2 was 30% off, mostly too low, and misses). Without Au and Ag r²SCAN+rVV10's error is 32%, which would miss. The 31 on bare oxides and graphite were 18% off, which passes (rev-vdW-DF2 was 29% off, and misses). The 20 prefactors of desorption were 1.5 decades off, mostly too high, which only just passes, but is no better than guessing one value for all. The 16 free-energy barriers to a first reaction on metals were 26% off, mostly too low, which misses (rev-vdW-DF2 was 26% off, mostly too low, and misses). The 14 free-energy barriers to a layer's decomposition on metals were 51% off, mostly too high, which misses, and is no better than guessing one value for all (rev-vdW-DF2 was 50% off, and misses). The worst was four times too high, in a perfect layer that left its fragments no free site, and 3 more layers gave no value. The 10 chances that a precursor reacts at a collision were 4.2 decades off, too high in 8, which misses, and is no better than guessing one value for all (rev-vdW-DF2 was 4.0 decades off, too high in 8, and misses). About half of those references are our estimates from the dose that saturates a face, whereas the calculation is for its best site. The 12 chances that H₂ or CH₄ reacts at a collision with a metal were 1.6 decades off, too high in 12, which passes (rev-vdW-DF2 was 1.0 decades off, too high in 10, and passes). The 43 full layers' densities were 27% off, which misses. On metals the outcome was right for 42 of 43 molecules that react on heating, and 18 of 27 that leave whole, which misses. Another 5 of its slowest cases hadn't ended. No rate was checked for a precursor of Mo, Ru or Hf, on a native oxide, or for any precursor on a layer. The Si₃N₄ slab isn't in its lowest form. The values here count from the slab as it was prepared, unless they say otherwise.", "definitions": "Energies are electronic ones, in eV, with no zero-point term. A binding energy, a top and a reaction energy count from the surface and the molecule apart, and are negative where they lie lower. A reaction's top is its highest saddle, or what stands in for one, and its products may lie higher still. Its barrier is that top above the whole molecule's bound state, as it's given. No barrier was searched between that state and the gas or a path's start, so the desorption barrier is taken as the binding's size. A reaction's values are those of the site where its path was followed, and its product may lie lower at another. A table of the fastest reaction's rates takes each method's own fastest at each temperature. But on a layer each reaction's way in from the gas was followed too, and gives the top where it's the harder step. A layer's loss counts from the intact layer, with any co-reactant apart. It's that of one of the better-held molecules, so a weaker one may go sooner, and the last ones later. A method that has no value for it is given r²SCAN+rVV10's in the fates. Those and the uptakes are a freshly dosed layer's, before any co-reactant. A star marks what is bound to the surface, and ·H a molecule or ligand that has taken up a hydrogen.", "rates": {"about": "Rates are by transition-state theory, from each named method's energies on r²SCAN+rVV10's structures, with a value for each temperature. The spread is the range of the methods' logarithms. rev-vdW-DF2 and optB88-vdW are close kin, so their agreement shows little. Gases are ideal, with their translation, rigid rotation, symmetry number and spin. Calculated vibrations are r²SCAN+rVV10's harmonic ones, of the whole molecule and of the surface's light atoms that it engages. A small imaginary one counts as real, and any under 50 cm⁻¹ is raised to that. Estimated vibrations come from a rule of ours, which turns a gas's rigid motions into soft vibrations and is fitted to calculated ones, so their prefactors are only typical ones. On 919 calculated states, most of them outside that fit, it misses the free energy's thermal part by 12% on average (about 13-fold in a rate at 280 °C), and by far more with bulky ligands, so it's shifted to match a like calculated state where there is one. For a bulky precursor that is bonded or reacting on an insulator's layer, that shift instead comes from fits of ours to how tightly its structure is held, made on about 4,000 calculated states. With each face left out in turn, they miss those states' thermal part by 5% on average (about threefold in a rate at 250 °C). They're less sure in the most crowded states, and at a top that is no saddle. On a conductor's layer the same fits are used, and are less sure, since they were made on insulators. They're corrected there by half of their mean miss on the clean face, for that precursor or else for others. Every site is taken to cover 0.2 nm², to match the calculated one, to ignore its neighbours and to trap each molecule that strikes it while it's empty. Desorption follows from that by detailed balance. “At once” marks a constant over kT/h, about 10¹³ s⁻¹, where this theory fails and no spread is given. A reaction's rate is how fast an unreacted site is converted for good, if that were its only reaction. A product can fall back until its by-product leaves, or until a further step uses it up, which is assumed to take a second. Only the time that a site spends unreacted is counted, so a rate can exceed that step's. A layer's group that leaves as a molecule counts as lost only once it's in the gas. An H atom that splits off an arriving molecule on a metal is assumed not to return. The rate includes the wait for a molecule, so it can't exceed the collisions, and methods that all reach that limit may still differ on the barrier. Tunnelling, other conformers and a weakly bound molecule's free gliding are left out, so the spread isn't the whole error. These are single steps on an ideal face, and not rates of growth.", "celsius": [150, 250, 350], "pressures_Pa": {"precursor": 10, "inhibitor": 100, "co-reactant": 100}}, "surfaces": {"W(110)": {"is": "bare W(110)", "work_function_eV": {"r²SCAN+rVV10": 4.99}}, "Si₃N₄": {"is": "amorphous Si₃N₄ with 4.3 NH₂ and 4.3 NH per nm²", "note": "This is one patch of 1.2 nm² of one glass, whose sites differ from each other and from other patches'. Its top has tetrahedra that share an edge, which may be unusually reactive.", "slab's_band_edges_from_the_vacuum_eV": {"r²SCAN+rVV10": {"highest_filled": -4.53, "lowest_empty": -0.76}, "HSE06-D3(BJ)": {"highest_filled": -5.15, "lowest_empty": -0.75}}}}, "precursor_on_the_clean_surfaces": {"W(110)": {"cell": "1.13 nm², 64 atoms before the gas, 3×3 k-points and 510 eV", "doubts": ["Some of these results are doubtful; see the notes after them."], "whole_molecule": {"held_by": "3 bonds between its Hf and the face's W and 3 bonds between its N and the face's W", "shortest_distances_Å": {"its Hf to the face's W": 3.0, "its N to the face's W": 2.31}, "its_most_stretched_bond": "Hf–N, by 7%", "bader_charge_of_the_bound_molecule_e": -0.41, "binding_energy_eV": {"r²SCAN+rVV10": -3.84, "rev-vdW-DF2": -3.23, "optB88-vdW": -3.2, "spread": "0.64 eV (17%)"}, "vibrations": "calculated", "desorption": {"log10_prefactor_per_second_at_250_C": 23.9, "log10_rate_constant_per_second": {"r²SCAN+rVV10": [-21.7, -12.9, -7.0], "rev-vdW-DF2": [-14.5, -7.1, -2.2], "optB88-vdW": [-14.1, -6.8, -1.9], "spread": [7.6, 6.1, 5.1]}}}, "fastest_reaction_by_r²SCAN+rVV10_at_250_C": {"equation": "Hf(NEtMe)₄ → C₁₂H₃₁HfN₄* + H*, by C–H scission", "doubts": ["Some of these results are doubtful; see the notes after them."], "sort": "scission of one of its C–H bonds", "lengths_at_its_top_Å": {"C–H, parting": 1.49}, "bader_charge_of_the_gas's_atoms_at_its_end_e": -1.27, "barrier_eV": {"r²SCAN+rVV10": 0.43, "rev-vdW-DF2": 0.41, "optB88-vdW": 0.48, "spread": "0.07 eV (16%)"}, "top_eV": {"r²SCAN+rVV10": -3.41, "rev-vdW-DF2": -2.83, "optB88-vdW": -2.72, "spread": "0.69 eV (20%)"}, "reaction_energy_eV": {"r²SCAN+rVV10": -4.76, "rev-vdW-DF2": -4.0, "optB88-vdW": -3.85, "spread": "0.91 eV (19%)"}, "vibrations": "calculated", "log10_prefactor_per_second_at_250_C": 12.9, "notes_on_the_results": {"doubts": ["On its path the molecule comes near its periodic image, so the values include that contact."]}}, "log10_rate_of_the_fastest_reaction_per_site_per_second": {"r²SCAN+rVV10": [4.1, 4.1, 4.0], "rev-vdW-DF2": [4.1, 4.1, 4.0], "optB88-vdW": [4.1, 4.1, 4.0], "spread": [0.0, 0.0, 0.0]}, "other_reactions": [{"equation": "Hf(NEtMe)₄ → Hf(NEtMe)₃* + NEtMe*", "doubts": ["Some of these results are doubtful; see the notes after them."], "r²SCAN+rVV10": {"reaction_energy_eV": -3.97}, "notes_on_the_results": {"doubts": ["At 250 °C its product mostly falls back.", "On its path the molecule comes near its periodic image, so the values include that contact.", "Its reaction energy is that of a lower form of the product, to which no way was calculated."]}}], "notes_on_the_results": {"doubts": ["The bound molecule comes within 2.4 Å of its periodic image, so its energy includes that contact."]}}, "Si₃N₄": {"cell": "2.33 nm², 210 atoms before the gas, 1×1 k-points and 510 eV", "whole_molecule": {"held_by": "1 bond between its Hf and the face's N and 1 hydrogen bond between its N and the face's H", "shortest_distances_Å": {"its Hf to the face's N": 2.6, "its N to the face's H": 2.13}, "bader_charge_of_the_bound_molecule_e": -0.02, "binding_energy_eV": {"r²SCAN+rVV10": -1.25, "rev-vdW-DF2": -0.99, "optB88-vdW": -1.36, "HSE06-D3(BJ)": -1.36, "ωB97M-V": -1.38, "spread": "0.39 eV (31%)"}, "vibrations": "calculated", "desorption": {"log10_prefactor_per_second_at_250_C": 21.3, "log10_rate_constant_per_second": {"r²SCAN+rVV10": [7.7, 10.4, 12.1], "rev-vdW-DF2": [10.9, 12.9, "at once"], "optB88-vdW": [6.4, 9.3, 11.2], "HSE06-D3(BJ)": [6.4, 9.3, 11.2], "ωB97M-V": [6.2, 9.1, 11.1], "spread": [4.7, 3.8, null]}}}, "fastest_reaction_by_r²SCAN+rVV10_at_250_C": {"equation": "N–H* + Hf(NEtMe)₄ → N–Hf(NEtMe)₃* + HNEtMe", "sort": "exchange of its NEtMe with the face's N–H", "lengths_at_its_top_Å": {"N–H, parting": 1.29, "H–N, forming": 1.33, "Hf–N, forming": 2.39}, "barrier_eV": {"r²SCAN+rVV10": 0.48, "rev-vdW-DF2": 0.4, "optB88-vdW": 0.41, "HSE06-D3(BJ)": 0.46, "ωB97M-V": 0.57, "spread": "0.17 eV (35%)"}, "top_eV": {"r²SCAN+rVV10": -0.77, "rev-vdW-DF2": -0.58, "optB88-vdW": -0.95, "HSE06-D3(BJ)": -0.9, "ωB97M-V": -0.81, "spread": "0.37 eV (48%)"}, "reaction_energy_with_the_by_product_in_the_gas_eV": {"r²SCAN+rVV10": -0.68, "rev-vdW-DF2": -0.57, "optB88-vdW": -0.83, "HSE06-D3(BJ)": -0.92, "ωB97M-V": -0.81, "spread": "0.35 eV (51%)"}, "the_same_with_the_product_settled_to_a_lower_form_which_the_rates_do_not_use_eV": {"r²SCAN+rVV10": -0.99, "rev-vdW-DF2": -0.86, "optB88-vdW": -1.12, "HSE06-D3(BJ)": -1.21, "ωB97M-V": -1.11, "spread": "0.35 eV (35%)"}, "desorption_barrier_of_the_by_product_eV": {"r²SCAN+rVV10": 0.59, "rev-vdW-DF2": 0.47, "optB88-vdW": 0.63, "HSE06-D3(BJ)": 0.5, "ωB97M-V": 0.66, "spread": "0.19 eV (32%)"}, "vibrations": "calculated", "log10_prefactor_per_second_at_250_C": 12.5}, "log10_rate_of_the_fastest_reaction_per_site_per_second": {"r²SCAN+rVV10": [3.8, 2.3, 1.2], "rev-vdW-DF2": [1.9, 0.6, -0.3], "optB88-vdW": [4.1, 3.8, 2.7], "HSE06-D3(BJ)": [4.1, 3.5, 2.3], "ωB97M-V": [4.0, 2.7, 1.5], "spread": [2.2, 3.2, 3.0]}, "other_reactions": [{"equation": "Hf(NEtMe)₄ → HfC₁₂H₃₂N₄*, with new covalent bonds, with further changes of bonds", "doubts": ["Some of these results are doubtful; see the notes after them."], "r²SCAN+rVV10": {"reaction_energy_eV": -2.15}, "notes_on_the_results": {"doubts": ["Bonds other than its own changed too, and the energies include that.", "Its reaction energy is that of a lower form of the product, to which no way was calculated."]}}]}}, "inhibitor_on_the_clean_surfaces": {"W(110)": {"cell": "1.13 nm², 64 atoms before the gas, 3×3 k-points and 510 eV", "whole_molecule": {"held_by": "10 bonds between its C and the face's W and 1 bond between its N and the face's W", "shortest_distances_Å": {"its C to the face's W": 2.19, "its N to the face's W": 2.28}, "its_most_stretched_bond": "C–C, by 6%", "bader_charge_of_the_bound_molecule_e": -1.12, "binding_energy_eV": {"r²SCAN+rVV10": -3.68, "rev-vdW-DF2": -3.2, "optB88-vdW": -2.91, "spread": "0.77 eV (21%)"}, "vibrations": "calculated", "desorption": {"log10_prefactor_per_second_at_250_C": 19.5, "log10_rate_constant_per_second": {"r²SCAN+rVV10": [-24.6, -16.1, -10.4], "rev-vdW-DF2": [-18.8, -11.5, -6.5], "optB88-vdW": [-15.3, -8.7, -4.2], "spread": [9.3, 7.4, 6.2]}}}, "fastest_reaction_by_r²SCAN+rVV10_at_250_C": {"equation": "aniline → NHPh* + H*, by N–H scission", "doubts": ["Some of these results are doubtful; see the notes after them."], "sort": "scission of its N–H bond", "lengths_at_its_top_Å": {"N–H, parting": 1.38}, "bader_charge_of_the_gas's_atoms_at_its_end_e": -1.82, "barrier_eV": {"r²SCAN+rVV10": 0.92, "rev-vdW-DF2": 0.89, "optB88-vdW": 0.91, "spread": "0.03 eV (3%)"}, "top_eV": {"r²SCAN+rVV10": -2.77, "rev-vdW-DF2": -2.31, "optB88-vdW": -2.0, "spread": "0.77 eV (28%)"}, "vibrations": "calculated", "log10_prefactor_per_second_at_250_C": 13.5, "notes_on_the_results": {"doubts": ["By r²SCAN+rVV10 at 250 °C its H could return within a second, so its rate holds only if that H is carried off.", "Its reaction energy is that of a lower form of the product, to which no way was calculated."]}}, "log10_rate_of_the_fastest_reaction_per_site_per_second": {"r²SCAN+rVV10": [4.4, 5.3, 5.3], "rev-vdW-DF2": [4.8, 5.3, 5.3], "optB88-vdW": [4.5, 5.3, 5.3], "spread": [0.4, 0.0, 0.0]}, "other_reactions": [{"equation": "aniline → C₆H₆N* + H*, by C–H scission"}]}, "Si₃N₄": {"cell": "1.16 nm², 105 atoms before the gas, 1×1 k-points and 510 eV", "whole_molecule": {"held_by": "1 hydrogen bond between its H and the face's N", "shortest_distances_Å": {"its H to the face's N": 2.11}, "bader_charge_of_the_bound_molecule_e": -0.02, "binding_energy_eV": {"r²SCAN+rVV10": -0.89, "rev-vdW-DF2": -0.82, "optB88-vdW": -0.97, "HSE06-D3(BJ)": -0.98, "ωB97M-V": -0.91, "spread": "0.16 eV (18%)"}, "vibrations": "calculated", "desorption": {"log10_prefactor_per_second_at_250_C": 17.1, "log10_rate_constant_per_second": {"r²SCAN+rVV10": [7.8, 9.6, 10.8], "rev-vdW-DF2": [8.7, 10.3, 11.4], "optB88-vdW": [6.8, 8.8, 10.1], "HSE06-D3(BJ)": [6.8, 8.8, 10.1], "ωB97M-V": [7.6, 9.4, 10.7], "spread": [1.9, 1.5, 1.3]}}}, "fastest_reaction_by_r²SCAN+rVV10_at_250_C": {"equation": "aniline → NHPh* + H*, by N–H scission, opening one of the face's Si–N bonds", "sort": "scission of its N–H bond", "lengths_at_its_top_Å": {"N–H, parting": 1.36, "N–Si, parting": 1.89, "H–N, forming": 1.26, "N–Si, forming": 2.05}, "bader_charge_of_the_gas's_atoms_at_its_end_e": -0.46, "barrier_eV": {"r²SCAN+rVV10": 1.58, "rev-vdW-DF2": 1.53, "optB88-vdW": 1.59, "HSE06-D3(BJ)": 1.59, "ωB97M-V": 1.71, "spread": "0.18 eV (11%)"}, "top_eV": {"r²SCAN+rVV10": 0.69, "rev-vdW-DF2": 0.71, "optB88-vdW": 0.62, "HSE06-D3(BJ)": 0.61, "ωB97M-V": 0.8, "spread": "0.19 eV (28%)"}, "vibrations": "calculated", "log10_prefactor_per_second_at_250_C": 11.9}, "log10_rate_of_the_fastest_reaction_per_site_per_second": {"r²SCAN+rVV10": [-8.0, -6.9, -7.6], "rev-vdW-DF2": [-8.3, -7.6, -8.0], "optB88-vdW": [-7.1, -6.1, -6.9], "HSE06-D3(BJ)": [-7.1, -6.0, -6.8], "ωB97M-V": [-9.3, -7.6, -7.5], "spread": [2.2, 1.6, 1.2]}, "other_reactions": [{"equation": "NH₂* + aniline → NHPh* + NH₃", "r²SCAN+rVV10": {"reaction_energy_with_the_by_product_in_the_gas_eV": -0.27}}]}}, "inhibitor_layers": {"W(110)": {"form": "a layer of C₆H₆N from aniline, held by N–W and C–W bonds (aniline → C₆H₆N* + ½ H₂)", "molecules_in_the_cell": 4, "molecules_per_nm2": 2.7, "height_Å": 3.5, "bonds_to_the_face": {"N–W": {"for_each_molecule": 2.0, "mean_Å": 2.21}, "C–W": {"for_each_molecule": 6.0, "mean_Å": 2.4}}, "share_of_the_face_hidden_from_above": 0.9, "widest_opening_from_above_Å": 1.9, "widest_opening_with_one_missing_Å": 4.2, "energy_of_adding_the_first_eV": {"r²SCAN+rVV10": -3.16, "rev-vdW-DF2": -2.84, "optB88-vdW": -2.62, "spread": "0.54 eV (17%)"}, "loss_by_H₂O": {"equation": "C₆H₆N* + H₂O → aniline + OH*", "doubts": ["Some of these results are doubtful; see the notes after them."], "note": "In r²SCAN+rVV10 its top is crossed far faster than this, and the rate is set by the escape of what leaves.", "vibrations": "calculated", "notes_on_the_results": {"doubts": ["The layer is crowded, in that its weakest molecule gains 1.6 eV less than a lone one in r²SCAN+rVV10. Any one molecule's loss can relieve that, so a fast loss may only thin the layer."]}}}, "Si₃N₄": {"no_layer": "No layer was built, since by r²SCAN+rVV10 the whole molecule leaves within a second even at 100 °C, and no reaction that was found would leave a lasting product within an hour at 1 kPa and up to 400 °C."}}, "precursor_on_a_full_layer": {"W(110)": {"cell": "1.48 nm², with 136 atoms in the slab and its layer, 2×2 k-points and a cutoff of 510 eV", "whole_molecule": {"held_by": "no bond or hydrogen bond, going by distances", "shortest_distances_Å": {"its H to an inhibitor's H": 2.15}, "height_of_its_Hf_above_the_undisturbed_layer's_highest_heavy_atom_Å": 2.1, "bader_charge_of_the_bound_molecule_e": -0.01, "binding_energy_eV": {"r²SCAN+rVV10": -1.03, "rev-vdW-DF2": -0.88, "optB88-vdW": -1.23, "spread": "0.35 eV (34%)"}, "vibrations": "estimated", "desorption": {"log10_prefactor_per_second_at_250_C": 20.4, "log10_rate_constant_per_second": {"r²SCAN+rVV10": [9.4, 11.6, 13.0], "rev-vdW-DF2": [11.3, "at once", "at once"], "optB88-vdW": [7.1, 9.7, 11.4], "spread": [4.2, null, null]}}}, "fastest_reaction_by_r²SCAN+rVV10_at_250_C": {"equation": "Hf(NEtMe)₄ → C₁₂H₃₁HfN₄* + H*, by C–H scission", "doubts": ["Some of these results are doubtful; see the notes after them."], "sort": "scission of one of its C–H bonds", "lengths_at_its_top_Å": {"C–H, parting": 1.79}, "barrier_eV": {"r²SCAN+rVV10": 0.95, "rev-vdW-DF2": 1.01, "optB88-vdW": 1.04, "spread": "0.09 eV (9%)"}, "reaction_energy_eV": {"r²SCAN+rVV10": -0.39, "rev-vdW-DF2": -0.14, "optB88-vdW": -0.48, "spread": "0.34 eV (87%)"}, "vibrations": "estimated", "log10_prefactor_per_second_at_250_C": 12.0, "notes_on_the_results": {"doubts": ["By r²SCAN+rVV10 at 250 °C its H could return within a second, so its rate holds only if that H is carried off.", "Its product has a HfC₁₂H₃₁N₄ with no bond to the face or the layer. Whether that would stay wasn't calculated."]}}, "log10_rate_of_the_fastest_reaction_per_site_per_second": {"r²SCAN+rVV10": [-2.3, -2.7, -3.0], "rev-vdW-DF2": [-4.9, -4.9, -4.8], "optB88-vdW": [-0.8, -1.7, -2.2], "spread": [4.1, 3.2, 2.6]}, "other_reactions": [{"equation": "[C₆H₅N]H* + Hf(NEtMe)₄ → [C₆H₅N]Hf(NEtMe)₃* + HNEtMe, where the inhibitor's group is in square brackets", "r²SCAN+rVV10": {"reaction_energy_with_the_by_product_in_the_gas_eV": -0.47}}]}}, "precursor_on_a_layer_with_one_molecule_missing": {"W(110)": {"cell": "1.48 nm², with 123 atoms in the slab and its layer, 2×2 k-points and a cutoff of 510 eV", "not_searched": ["No further reaction was searched, since in the learned potential the precursor reacts freely with the face itself."], "whole_molecule": {"held_by": "no bond or hydrogen bond, going by distances", "shortest_distances_Å": {"its H to the face's W": 2.96}, "height_of_its_Hf_above_the_undisturbed_layer's_highest_heavy_atom_Å": 3.5, "bader_charge_of_the_bound_molecule_e": -0.05, "binding_energy_eV": {"r²SCAN+rVV10": -1.23, "rev-vdW-DF2": -1.06, "optB88-vdW": -1.4, "spread": "0.34 eV (28%)"}, "vibrations": "estimated", "desorption": {"log10_prefactor_per_second_at_250_C": 20.4, "log10_rate_constant_per_second": {"r²SCAN+rVV10": [7.1, 9.7, 11.4], "rev-vdW-DF2": [9.2, 11.3, 12.8], "optB88-vdW": [5.1, 8.0, 10.0], "spread": [4.1, 3.3, 2.8]}}}, "fastest_reaction_by_r²SCAN+rVV10_at_250_C": {"equation": "Hf(NEtMe)₄ → C₁₂H₃₁HfN₄* + H*, by C–H scission", "doubts": ["Some of these results are doubtful; see the notes after them."], "sort": "scission of one of its C–H bonds", "lengths_at_its_top_Å": {"C–H, parting": 1.54}, "barrier_eV": {"r²SCAN+rVV10": 0.54, "rev-vdW-DF2": 0.57, "optB88-vdW": 0.66, "spread": "0.12 eV (22%)"}, "top_eV": {"r²SCAN+rVV10": -0.7, "rev-vdW-DF2": -0.49, "optB88-vdW": -0.74, "spread": "0.25 eV (36%)"}, "reaction_energy_eV": {"r²SCAN+rVV10": -1.77, "rev-vdW-DF2": -1.4, "optB88-vdW": -1.58, "spread": "0.37 eV (21%)"}, "vibrations": "estimated", "log10_prefactor_per_second_at_250_C": 13.5, "notes_on_the_results": {"doubts": ["By r²SCAN+rVV10 at 250 °C its H could return within a second, so its rate holds only if that H is carried off.", "Its saddle wasn't followed down to the reactants and the products."]}}, "log10_rate_of_the_fastest_reaction_per_site_per_second": {"r²SCAN+rVV10": [4.1, 3.9, 3.2], "rev-vdW-DF2": [3.7, 2.5, 1.6], "optB88-vdW": [4.1, 4.0, 3.5], "spread": [0.4, 1.5, 1.9]}}}, "comparison": {"about": "These are calculated steps on ideal slabs, and no forecast of whether or where a film grows, even where the methods agree. A rule that we built on such steps called 22 of 50 published cases of selective deposition rightly (44%), where always saying “no selectivity” gets 25. What follows comes from the same states as the rates above. The precursor's uptake is how often an empty site gains it for at least a second. Where the bound molecule stays that long, every collision is assumed to count, less any that a calculated saddle before that state turns back. Otherwise it's the collisions times the chance of its likeliest reaction that leaves its central atom there. It has a range where a product can fall back or carry that atom off, or where the whole molecule, if it ignored its neighbours, would fill most sites but leaves within a second, as the further step that uses that state up takes a second or no time. Where r²SCAN+rVV10 has a by-product leave within that second, its calculated exit is the further step, and gives no range. By our own criterion the inhibitor stays where a lone molecule takes the layer's form within 100 s at 100 Pa, and then can't return to the gas within a second. A form that loses an H to a metal, or an acidic one to a bare metallic nitride's N or a metal's adsorbed O (whose hop to the metal is assumed), stays instead unless it's over 0.2 eV uphill in free energy, with that H adsorbed or gone as H₂ at 0.1 Pa, and always where we lack the H's energy. The layer is then taken to be complete, unless heat removes one of its molecules, or takes one over the top of a scission on a metal (other than a β hydrogen's), within a second, which may only thin it, and the precursor then has no rate. Nor has it where a form that wouldn't last crosses such a top, or loses one of two fragments other than H, sooner than it returns to the gas. Otherwise, where no form stays the surface is taken to be clean, though a few molecules may still break there, and where only another form does, whose layer wasn't calculated, the precursor has no rate. A layer is full by our own cut-off on what a further molecule gains, and a missing molecule's site is as it was before the inhibitor came. Further bonds, cross-links and reactions of a molecule's leftover ligands are left out, and only a few sorts of loss were searched. A form that has given off a by-product is assumed not to return, though on a hydroxylated oxide it might, by taking a neighbouring OH's proton.", "the_inhibitor's_fate": {"W(110)": {"note": "These leave out its decomposition, which has no calculated rate.", "r²SCAN+rVV10": ["stays unless it decomposes", "stays unless it decomposes", "stays unless it decomposes"], "rev-vdW-DF2": ["stays unless it decomposes", "stays unless it decomposes", "stays unless it decomposes"], "optB88-vdW": ["stays unless it decomposes", "stays unless it decomposes", "stays unless it decomposes"]}, "Si₃N₄": {"r²SCAN+rVV10": ["reacts too slowly to stay", "reacts too slowly to stay", "reacts too slowly to stay"], "rev-vdW-DF2": ["reacts too slowly to stay", "reacts too slowly to stay", "reacts too slowly to stay"], "optB88-vdW": ["reacts too slowly to stay", "reacts too slowly to stay", "reacts too slowly to stay"], "HSE06-D3(BJ)": ["reacts too slowly to stay", "reacts too slowly to stay", "reacts too slowly to stay"], "ωB97M-V": ["reacts too slowly to stay", "reacts too slowly to stay", "reacts too slowly to stay"]}}, "log10_of_the_precursor's_uptake_on_W(110)_over_that_on_Si₃N₄": {"without the inhibitor": {"r²SCAN+rVV10": [0.3, 1.7, 2.8], "rev-vdW-DF2": [2.2, 3.5, 4.3], "optB88-vdW": [0.0, 0.3, 1.3], "spread": [2.2, 3.2, 3.0]}}, "at_250_C": {"the inhibitor": "By r²SCAN+rVV10, on W(110) the inhibitor stays unless it decomposes, and on Si₃N₄ it reacts too slowly to stay. On W(110) no rate is given for the layer's loss by heat.", "without the inhibitor": "By r²SCAN+rVV10, on W(110) the precursor binds by 3.8 eV and stays, and is assumed to be taken up at every collision, which is an upper limit, as any barrier on its way in is left out. On Si₃N₄ the precursor is taken up by reacting (N–H* + Hf(NEtMe)₄ → N–Hf(NEtMe)₃* + HNEtMe), at about 10^2 s⁻¹. Its calculated uptake is at least tenfold faster on W(110) by r²SCAN+rVV10 and rev-vdW-DF2, but within tenfold on the two by optB88-vdW. It's over 1 s⁻¹ on both by all 3 methods."}}, "run_times": {"about": "Measured hours of all the calculations that this pair draws on, most of which other records share. A card is a GPU.", "programs": ["dft", "dft", "PET-MAD-S 1.6.0", "dft-python", "simple-dftd3 1.7"], "r²SCAN+rVV10": {"core_hours": 1555.25}, "rev-vdW-DF2": {"core_hours": 125.2}, "optB88-vdW": {"core_hours": 151.04}, "HSE06-D3(BJ)": {"core_hours": 13.96, "card_hours": 0.09}, "ωB97M-V": {"core_hours": 1.57, "card_hours": 0.31}, "searches, and other runs": {"core_hours": 499.02, "card_hours": 0.21}}}